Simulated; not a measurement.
{"formula": "In2O3", "space_group": "R-3c", "property": "lattice thermal conductivity", "of": {"temperature_K": 300}, "method": {"name": "the phonons' Boltzmann equation with three-phonon, four-phonon and isotope scattering, and wave-like tunnelling between branches, on forces from r²SCAN", "program": "The DFT code, phono3py 4.13 and FourPhonon 1.3, with our own scripts for the force constants", "known_error": "In our test of r²SCAN near 300 K on 44 crystals that are bonded in three dimensions, it lay typically 13% above single crystals' measured values and 50% above polycrystals', and one in ten was off by a factor of 2."}, "notes": ["The conductivity is a mean over directions, for the perfect lattice as it is at 0 K, whether or not that survives to this temperature.", "The force constants were fitted to the forces in 96 randomly displaced supercells, with Born charges found by perturbation theory with r²SCAN.", "The strongest bonds set the cubic forces' share, which says little of a loosely held atom.", "The carriers' medians are weighted by the heat that each mode carries, and that of the free path needn't be the product of the other two. These medians follow whichever modes still carry the heat, so more scattering can raise them.", "Branches are counted from the lowest at each wavevector.", "The phonons' mesh has 1,089 wavevectors, and a listed mode's share of the heat is that of all its equivalent wavevectors together. The modes nearest Γ also stand for the longer waves that the mesh misses, so their shares, and those of the lowest frequencies, depend on the mesh.", "Tunnelling between branches is in the conductivity, and is left out of the shares of the heat and of the medians.", "The grains' walls are taken to scatter every phonon. The values by axis within one grain have the bulk crystal's tunnelling.", "Wavevectors q are in the reciprocal axes of the conventional cell.", "The remaining notes are on the crystal's structure and ground state.", "The measured crystal that matches it was made under high pressure, and may be only metastable at normal pressure.", "A real form can lie above another if it is made at high pressure or temperature. DFT can also misrank two forms, as r²SCAN puts rutile above anatase, and hcp Co above bcc.", "The gap of an oxide of Zn, Cd, In or tetravalent Sn in r²SCAN is often half the real one."], "caution": "The crystal's structure or ground state is in some doubt; see the notes after the results.", "structure": {"cell": {"a": 5.508, "c": 14.561}, "sites": [["In", "12c", 0, 0, 0.143], ["O", "18e", 0.2966, 0, 0.25]], "relaxed_in": "r²SCAN", "starting_structure": "a measured one from the Crystallography Open Database"}, "values": {"conductivity_W_per_m_K": 16, "conductivity_by_axis_W_per_m_K": {"a": 16, "b": 16, "c": 16}, "isotopically_pure_conductivity_W_per_m_K": 16, "conductivity_in_100_nm_grains_W_per_m_K": 7.8, "conductivity_by_axis_within_one_100_nm_grain_W_per_m_K": {"a": 8.1, "b": 8.1, "c": 7.3}, "frequency_below_which_heat_is_carried_in_100_nm_grains_cm-1": {"50%": 94, "90%": 201}, "percent_of_heat_by_the_lowest_three_branches_in_100_nm_grains": 60, "lattice_thermal_diffusivity_mm2_per_s": 6.2, "isochoric_heat_capacity_MJ_per_m3_K": 2.59, "heat_carriers": {"median_free_path_nm": 110, "median_speed_km_per_s": 3.0, "median_lifetime_ps": 31, "percent_of_heat_capacity_that_carries_half_the_heat": 0.63}, "frequency_below_which_heat_is_carried_cm-1": {"50%": 58, "90%": 162}, "percent_of_heat_by_frequency_cm-1": {"0 to 25": 9, "25 to 50": 32, "50 to 75": 20, "75 to 100": 14, "100 to 125": 9, "125 to 150": 4, "150 to 175": 5, "175 to 200": 3, "200 to 225": 1, "over 225": 4}, "percent_of_heat_by_branch": {"1": 18, "2": 31, "3": 31, "4": 3, "5": 2, "6": 3, "7 to 30": 13}, "modes_that_carry_the_most_heat": [{"branch": 3, "at": "q = (1/11, 0, 0)", "equivalent_wavevectors": 6, "frequency_cm-1": 41, "speed_km_per_s": 6.3, "lifetime_ps": 110, "percent_of_heat": 7.8}, {"branch": 3, "at": "q = (0, 0, 1/3)", "equivalent_wavevectors": 2, "frequency_cm-1": 42, "speed_km_per_s": 5.4, "lifetime_ps": 220, "percent_of_heat": 5.5}, {"branch": 2, "at": "q = (1/11, 0, 0)", "equivalent_wavevectors": 6, "frequency_cm-1": 20, "speed_km_per_s": 3.1, "lifetime_ps": 280, "percent_of_heat": 4.9}, {"branch": 2, "at": "q = (1/11, 0, 1/3)", "equivalent_wavevectors": 6, "frequency_cm-1": 31, "speed_km_per_s": 3.0, "lifetime_ps": 230, "percent_of_heat": 4.0}, {"branch": 1, "at": "q = (0, 1/11, 1/3)", "equivalent_wavevectors": 6, "frequency_cm-1": 30, "speed_km_per_s": 3.0, "lifetime_ps": 180, "percent_of_heat": 2.9}, {"branch": 1, "at": "q = (1/11, 0, 0)", "equivalent_wavevectors": 6, "frequency_cm-1": 19, "speed_km_per_s": 3.0, "lifetime_ps": 170, "percent_of_heat": 2.7}, {"branch": 3, "at": "q = (1/11, 0, 1/3)", "equivalent_wavevectors": 6, "frequency_cm-1": 59, "speed_km_per_s": 5.8, "lifetime_ps": 44, "percent_of_heat": 2.7}, {"branch": 3, "at": "q = (1/11, 1/11, 0)", "equivalent_wavevectors": 6, "frequency_cm-1": 70, "speed_km_per_s": 6.1, "lifetime_ps": 40, "percent_of_heat": 2.2}], "heat_capacity_weighted_anharmonic_linewidth_percent_of_frequency": 1.8, "cubic_forces_at_classical_thermal_displacements_percent_of_harmonic": 16, "four_phonon_percent_of_heat_carrying_phonons_scattering": 4, "tunnelling_percent_of_conductivity": 2}, "measured": ["Measured on In2O3 (Ia-3): thermal conductivity 15 W/(m K) (single crystal, 300 K).", "Measured on In2O3 (Ia-3): thermal conductivity 10 W/(m K) (ceramic, 298 K, approximate value).", "Measured on In2O3 (cubic, Ia-3): thermal conductivity 13.09 W/(m K) (single crystal, 298 K)."], "ground_state": {"method": "r²SCAN", "program": "dft", "energy_above_hull_meV_per_atom": 21, "magnetic_order": "none"}, "notes_on_the_results": {"notes": ["The conductivity would be 4% higher without four-phonon scattering, and unchanged in the relaxation-time approximation.", "Our own correction for the longest sound waves, which phono3py's mesh samples poorly, gives 15% of the conductivity.", "Tunnelling isn't calculated again for the mean values without four-phonon scattering, with one isotope of each element and in grains, but is held at 0.30 W/(m K).", "By the fitted force constants, the lowest optical mode at Γ is 128 cm⁻¹, moving the atoms mostly along c, with 98% of its kinetic energy on In; and the lowest mode of the waves that double the cell, at q = (0, 1/2, 1), is 87 cm⁻¹, with 87% of its kinetic energy on In and 13% on O.", "A separate calculation of its harmonic spectrum, by frozen waves, found no imaginary mode at its own wavevectors.", "The remaining notes are on the crystal's structure and ground state.", "The crystal lies 21 meV per atom above another structure of this formula, a measured one (COD 2310009) in space group Ia-3."]}, "run_times": {"this_property": ["Drawing of randomly displaced supercells: 2 s on 4 vCPUs (AMD EPYC).", "r²SCAN single point, 56 runs: from 9 s (30 atoms, 12 k-points) to 45 s (50 atoms, 2×2×2 k-mesh) on 4 vCPUs, summing to 18 min.", "r²SCAN single point, 44 runs: from 6 s (50 atoms, 9 k-points) to 17 s (50 atoms, 3×3×3 k-mesh) on 16 vCPUs (AMD EPYC), summing to 6.9 min.", "r²SCAN DFPT permittivity and Born charges with their ground state (10 atoms, 5×5×5 k-mesh, further k-points of its own for the field's response): 57 s on 4 vCPUs (Intel Xeon 6975P-C).", "phono3py and FourPhonon, phonon Boltzmann transport with three-phonon scattering and randomly sampled four-phonon processes, after a fit of force constants to given forces (10 atoms, 1,089 three-phonon q-points): 4.2 min on 16 vCPUs (Intel Xeon).", "Together these used 4.2 vCPU-hours."]}}